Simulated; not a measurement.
{"formula": "Cu2Nb3S6", "space_group": "P3m1", "property": "plasma frequency and Fermi velocity", "method": {"name": "r²SCAN+rVV10", "program": "The DFT code and BoltzTraP2 26.3.1", "known_error": "In our tests on 28 metals, its plasma frequencies missed the measured ones by 13% in the median and were mostly too high, most of all in the magnets Fe and FeSn, at 1.7 and 2.6 times the measured."}, "notes": ["BoltzTraP2 interpolated the bands from 1171 irreducible k-points. The sums over the Fermi surface are at 300 K, without spin–orbit coupling. The plasma frequency is Drude's, unscreened. All electrons are taken to have one mean free path λ, which isn't calculated. Correlations that make electrons heavier are left out.", "These are the figures of the magnetic order that is given, and can change much with that order."], "caution": "The crystal's structure or ground state is in some doubt; see the notes after the results.", "structure": {"cell": {"a": 3.361, "c": 38.858}, "sites": [["Cu", "1a", 0, 0, 0], ["Cu", "1a", 0, 0, 0.3275], ["Cu", "1a", 0, 0, 0.6533], ["Cu", "1b", "1/3", "2/3", 0.9588], ["Nb", "1a", 0, 0, 0.0749], ["Nb", "1a", 0, 0, 0.401], ["Nb", "1a", 0, 0, 0.7268], ["Nb", "1b", "1/3", "2/3", 0.2312], ["Nb", "1b", "1/3", "2/3", 0.557], ["Nb", "1b", "1/3", "2/3", 0.8839], ["S", "1a", 0, 0, 0.1923], ["S", "1a", 0, 0, 0.2714], ["S", "1a", 0, 0, 0.5181], ["S", "1a", 0, 0, 0.5972], ["S", "1a", 0, 0, 0.8444], ["S", "1a", 0, 0, 0.9248], ["S", "1b", "1/3", "2/3", 0.0339], ["S", "1b", "1/3", "2/3", 0.1144], ["S", "1b", "1/3", "2/3", 0.3596], ["S", "1b", "1/3", "2/3", 0.4401], ["S", "1b", "1/3", "2/3", 0.6854], ["S", "1b", "1/3", "2/3", 0.766]], "relaxed_in": "r²SCAN+rVV10", "starting_structure": "a calculated one from the Materials Project"}, "values": {"plasma_frequency_eV": 2.1, "rms_fermi_velocity_1e5_m_per_s": 2.8, "resistivity_times_mean_free_path_1e-16_ohm_m2": 33.9, "lowest_plasma_frequency_eV": 0.21, "highest_plasma_frequency_eV": 2.56, "resistivity_times_mean_free_path_along_best_axis_1e-16_ohm_m2": 22.7, "resistivity_times_mean_free_path_along_worst_axis_1e-16_ohm_m2": null, "spin_polarisation_of_current_percent": -1}, "ground_state": {"method": "r²SCAN+rVV10", "program": "dft", "energy_above_hull_meV_per_atom": 106, "magnetic_order": "ferromagnetic", "kind_of_order_is_decided_in_this_method": false}, "notes_on_the_results": {"notes": ["The plasma frequency is 2.56 eV in the ab plane and 0.21 along c, with a root mean square of 2.10.", "The resistivity times λ is 22.7 × 10⁻¹⁶ Ω m² in the ab plane and 4100 along c, with a harmonic mean of 33.9. A product of over 999 isn't given as a value, since it is only rough, and the k-mesh's noise can make it far too low.", "The mean plasma frequency is 1.48 eV for the majority spin and 1.49 eV for the minority spin, which add in squares. In these sums the two spins have 0.17 and 0.20 states per eV and atom, with root-mean-square velocities of 2.89 and 2.72 × 10⁵ m/s. With one relaxation time, the current's spin polarisation is 1%, in favour of the minority spin.", "The remaining notes are on the crystal's structure and ground state.", "The crystal's relaxation moved far from the starting structure.", "The crystal lies 106 meV per atom above another structure of this formula, one from our own calculations in space group Cmc2_1.", "The magnetic order is undecided, since the lowest states are too close to rank with confidence. DFT often gives a metal weak moments that the real one lacks, so this one's may not be real."]}, "run_times": {"this_property": ["r²SCAN+rVV10 single point with band energies, 12 runs (22 atoms, 225 k-points, spin-polarised): from 52 s (bands at 27 k-points) to 6.7 min (bands at 320 k-points) on 16 vCPUs (Intel Xeon), summing to 47 min.", "BoltzTraP2, band interpolation and Boltzmann transport, 5 runs (22 atoms, 14 bands): from 3 s (27 irreducible k-points) to 12 s (1,171 irreducible k-points) on 4 vCPUs (AMD EPYC), summing to 31 s.", "Together these used 13 vCPU-hours."]}}